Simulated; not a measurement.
{"formula": "La3AgZn", "space_group": "Cmcm", "property": "magnetic moments under pressure", "method": {"name": "r²SCAN, from cells of slightly less and more volume with the shape and atoms relaxed, at 0 K", "program": "dft", "known_error": "In our tests of r²SCAN on three strongly magnetic metals, the net moment's fall with pressure was within 12% of the measured one in two of them, but three times too small in YFe₂, and in 29 crystals whose d ln m/d ln V was 1 or more, another meta-GGA found no magnetic order in half, and typically differed by a factor of two in the rest."}, "caution": "Some of these results are doubtful; see the notes after them.", "values": {"log_moment_slope_with_log_volume": null, "hydrostatic_bulk_modulus_GPa": 37.2}, "structure": {"cell": {"a": 5.397, "b": 20.226, "c": 5.397}, "sites": [["La", "4c", 0, 0.0656, 0.25], ["La", "4c", 0, 0.2496, 0.25], ["La", "4c", 0, 0.4325, 0.25], ["Ag", "4c", 0, 0.6556, 0.25], ["Zn", "4c", 0, 0.8457, 0.25]], "relaxed_in": "r²SCAN", "starting_structure": "a calculated one from the Alexandria database"}, "ground_state": {"method": "r²SCAN", "program": "dft", "energy_above_hull_meV_per_atom": 19, "magnetic_order": "ferrimagnetic", "kind_of_order_is_decided_in_this_method": false}, "notes_on_the_results": {"notes": ["With 2% less and more volume (steps of 0.02 in ln V), and the shape and atoms relaxed, in the same magnetic order, the pressure changes by +0.74 and −0.74 GPa, which is a bulk modulus of 37.2 GPa. Each 1% of volume changes a by 0.28%, b by 0.45% and c by 0.27%.", "The integral of the spin density's size, which is 0.30 μB per atom, changes by −3.97% when squeezed and by +2.28% when stretched. Those make no single slope, as where the spin state changes. The squeezed side alone gives a d ln m/d ln V of 1.99 and the stretched side 1.14, and neither counts as a result.", "The remaining notes are on the crystal's structure and ground state.", "The magnetic order is undecided, since the lowest states are too close to rank with confidence. DFT often gives a metal weak moments that the real one lacks, so this one's may not be real."]}, "run_times": {"this_property": ["r²SCAN relaxation in a fixed cell, 6 runs (20 atoms, 160 k-points, spin-polarised): from 3.2 min (2 steps) to 7.8 min (4 steps) on 16 vCPUs (Intel Xeon), summing to 34 min."]}}